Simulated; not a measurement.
{"formula": "Ag3Co(NH3)2(CN)6", "space_group": "C2/c", "property": "refractive index and optical absorption", "method": {"name": "r²SCAN+rVV10 by independent particles, moved to HSE06's gap, without excitons, local fields, phonons or spin–orbit coupling", "program": "dft"}, "notes": ["The onsets share the error of HSE06's gap. In our tests on eight compounds of Cr, Fe, Co or Ni without moments, HSE06's gap was always wider than the measured one, by 0.5 to 2.3 eV, about as much as it lay above plain r²SCAN's.", "Coordinates of k are in the reciprocal axes of the conventional cell.", "The remaining notes are on the crystal's structure and ground state.", "The gap in r²SCAN+rVV10 is typically 20 to 30% too narrow, by our tests.", "r²SCAN puts the magnetic metals Cr, Fe and Co too low in energy beside many of their compounds, so this crystal's energy above the hull may be too high."], "caution": "Some of these results are doubtful; see the notes after them.", "values": {"refractive_index_at_long_wavelengths": 1.74, "electronic_permittivity": 3.04, "refractive_index_at_589_nm": 1.78, "refractive_index_at_589_nm_by_polarisation": {"at 12° from a": 1.75, "along b": 1.78, "at 25° from c": 1.8}, "birefringence_at_long_wavelengths": 0.05, "birefringence_at_589_nm": 0.054, "abbe_number": 35, "onset_of_direct_absorption_at_1_per_μm_eV": 4.85, "onset_above_band_gap_eV": 0.15, "onset_of_direct_absorption_at_10_per_μm_eV": 5.03, "direct_absorption_at_589_nm_per_μm": 0, "efficiency_of_an_ideal_solar_cell_0.5_μm_thick_by_direct_absorption_percent": 0.0}, "structure": {"cell": {"a": 7.092, "b": 13.251, "c": 14.508, "beta": 102.9}, "sites": [["Ag", "4e", 0, 0.0668, 0.25], ["Ag", "8f", 0.1979, 0.4248, 0.3063], ["Co", "4c", 0.25, 0.25, 0], ["C", "8f", -0.0085, 0.2163, 0.9519], ["C", "8f", 0.1962, 0.3129, 0.1063], ["C", "8f", 0.2128, 0.3713, 0.9339], ["N", "8f", 0.1675, 0.1935, 0.5814], ["N", "8f", 0.1743, 0.3537, 0.1739], ["N", "8f", 0.1907, 0.4468, 0.8923], ["N", "8f", 0.1961, 0.0753, 0.384], ["H", "8f", 0.155, 0.0324, 0.4341], ["H", "8f", 0.2893, 0.3525, 0.5911], ["H", "8f", 0.1696, 0.4488, 0.6199]], "relaxed_in": "r²SCAN+rVV10", "starting_structure": "a measured one from the Crystallography Open Database"}, "ground_state": {"method": "r²SCAN+rVV10", "program": "dft", "energy_above_hull_meV_per_atom": 259, "magnetic_order": "none"}, "notes_on_the_results": {"notes": ["The shift to HSE06's gap, of 1.54 eV, is probably set by d or f levels. It would then be false for the other transitions, and this spectrum far from the real one.", "Every transition is moved up by 1.54 eV, which makes the least direct gap 4.77 eV, as in HSE06. The band gap in HSE06 is 4.69 eV, and without phonons nothing is absorbed between the two.", "The transition across r²SCAN+rVV10's least direct gap, at the zone-boundary point k = (0.5, 0.5, −0.5), is weak: its Kane energy 2|p|²/m is 0.02 eV, as a mean over polarisations. The first transition at that point whose mean Kane energy is 1 eV or more lies 2.30 eV higher.", "Some polarisation reaches 1 per μm at 4.83 eV, and at 4.99 eV all of them do, a spread of 0.16 eV. The first polarisation lies along b and the last nearly perpendicular to the bc plane, 90° apart.", "Up to 12 eV, the mean ε₂, smoothed by 0.1 eV, has peaks of 0.74 at 5.1 eV, 4.4 at 7.9 eV and 4.5 at 9.7 eV.", "If this gap lies between the filled and the empty d levels of Co, HSE06 may overstate it, since in pyrite it sets such levels over 1 eV farther apart than GW does (Zhang and Jiang, 2021, Front. Chem. 9, 747972). The onsets would then be too high, and the index too low.", "The remaining notes are on the crystal's structure and ground state.", "Its volume ends 7% smaller and its cell's a ends 8% shorter than in the measured structure from which it began."], "on_the_method": {"known_error": "In our test on pyrite, in which so large a shift was set by d levels, this method put the edge of absorption over 1 eV too high."}}, "run_times": {"this_property": ["HSE06 single point with band energies (48 atoms, 12 k-points, bands at 4 k-points): 31 s on 32 vCPUs (AMD EPYC).", "r²SCAN+rVV10 single point with independent-particle optics (48 atoms, 30 k-points, 296 bands, k·p interpolation between the k-points): 76 s on 16 vCPUs (AMD EPYC).", "r²SCAN+rVV10 single point with independent-particle optics (48 atoms, 30 k-points, 1 k-point for the optics, 85 empty bands): 44 s on 16 vCPUs (AMD EPYC).", "Together these used 49 vCPU-minutes."]}}